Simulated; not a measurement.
{"formula": "Ca2CoF6", "space_group": "P2_1/c", "property": "relaxed structure and formation energy", "method": {"name": "r²SCAN+U (U = 2.3 eV on Co)", "program": "dft", "known_error": "On oxides and halides with a U in our tests, it missed measured formation enthalpies by 0.03 eV per atom and volumes by 1% on average. Its competing phases and elements may have used any of our builds. Put on one zero, their energies agreed within 0.13 meV per atom in nine of ten, but about one magnetic run in fifty ended in another state."}, "notes": ["The hull is built from a list of measured and predicted phases of these elements, in the same method. Most of those were relaxed by a learned potential and then loosely by DFT, which in a few left the potential's cell as it was.", "The energies of the metals with a U, and of O₂, F₂ and Cl₂, each have a shift that is fitted to measured formation enthalpies.", "In our tests on fluorides of Cr and Co, the method favoured the metal's higher valence by about 0.2 eV per metal atom, which bears on the energy above the hull.", "A label such as F1 counts that element's sites, in the structure's order.", "The formation energy is relative to fcc Ca, Co's fitted energy and F₂'s fitted energy.", "Our list of phases has no other structure of this formula, so none was compared.", "In our tests on five chlorides and bromides, the gap in r²SCAN with a U was up to 1.5 eV too narrow. We have tested no fluoride, whose gap may be several eV too narrow.", "r²SCAN+U can choose the wrong magnetic order, or give one to a crystal that really has none."], "caution": "Some of these results are doubtful; see the notes after them.", "values": {"formation_energy_eV_per_atom": -3.546, "energy_above_hull_meV_per_atom": 81, "band_gap_eV": 3.91, "gap_is_direct": true, "least_direct_gap_eV": 3.91, "density_g_per_cm3": 3.4, "volume_Å3_per_atom": 13.74, "magnetic_order": "ferromagnetic", "kind_of_order_is_decided_in_this_method": false, "net_moment_μB_per_formula_unit": 3.0, "dimensions_of_bonding": 3, "is_polar": false, "nearest_neighbours_Å": {"Co–F": 1.99, "Ca–F": 2.26}, "neighbours": {"Ca": "7 F at 2.26 to 2.51 Å", "Co": "6 F (2 at 1.99, 2 at 2.04 and 2 at 2.06 Å) [CoF₆ octahedron, angles 84 to 96°]", "F1": "1 Co at 1.99 Å and 2 Ca at 2.26 and 2.27 Å", "F2": "1 Co at 2.06 Å and 2 Ca at 2.27 and 2.33 Å", "F3": "1 Co at 2.04 Å and 3 Ca (1 at 2.32, 1 at 2.44 and 1 at 2.51 Å)"}, "shortest_distances_of_other_pairs_Å": {"Ca–Co": 3.2, "Ca–Ca": 3.66}, "lowest_mixture_of_other_formulas": [{"formula": "CaF2", "space_group": "Fm-3m", "share_of_atoms": 0.667, "formation_energy_eV_per_atom": -4.259, "structure_is_from": "the Materials Project"}, {"formula": "CoF2", "space_group": "P4_2/mnm", "share_of_atoms": 0.333, "formation_energy_eV_per_atom": -2.363, "structure_is_from": "the Materials Project"}], "energy_above_that_mixture_meV_per_atom": 81}, "structure": {"cell": {"a": 5.475, "b": 5.779, "c": 8.929, "beta": 118.87}, "sites": [["Ca", "4e", 0.3101, 0.0899, 0.7668], ["Co", "2a", 0, 0, 0], ["F", "4e", 0.0595, 0.085, 0.231], ["F", "4e", 0.2628, 0.7192, 0.0972], ["F", "4e", 0.3577, 0.1741, 0.056]], "relaxed_in": "r²SCAN+U (U = 2.3 eV on Co)", "before_relaxation": {"source": "a calculated one from the Alexandria database", "space_group": "P2_1/c", "cell": {"a": 5.499, "b": 5.882, "c": 9.137, "beta": 120.01}, "sites": [["Ca", "4e", 0.3063, 0.0896, 0.7649], ["Co", "2a", 0, 0, 0], ["F", "4e", 0.0612, 0.0836, 0.2291], ["F", "4e", 0.2605, 0.7176, 0.0974], ["F", "4e", 0.3589, 0.173, 0.0566]]}}, "notes_on_the_results": {"notes": ["DFT reaches this structure both by itself and after a learned potential has taken the relaxation's first steps. No distortion of lower symmetry was looked for, except any that an order of spins or orbitals brings, so the crystal may be unstable against one.", "The lowest orders that were compared lie within 1 meV per magnetic atom of each other, so in this method the crystal would order only below about 10 K, if at all, unless other pairs of spins couple more strongly.", "Through its 7 F, Ca shares edges with 3 Ca and 3 Co, and corners with 4 Ca and 1 Co. Through its 6 F, Co shares edges with 6 Ca, and corners with 2 Ca.", "The magnetic order is undecided, since the lowest states are too close to rank with confidence.", "Occupations of the d shells' natural orbitals, out of 1 for each spin, with U = 2.3 eV on Co: Co, majority 1.00 × 5 and minority 1.00 × 2, 0.10, 0.09, 0.03.", "The electrons with a U may settle in several states, and this is the lowest that a search found in this cell.", "The band gap is direct, at the zone-boundary point k = (0.5, 0, 0). Both edges of the gap belong to the minority spin. Here k is in the reciprocal axes of the conventional cell."]}, "run_times": {"relaxation_and_ground_state": ["The learned potential PET-OMat, first guess at the structure, which DFT may not use (18 atoms): 11 s on 4 vCPUs (Intel Xeon).", "r²SCAN+U single point, 12 runs (18 atoms): from 7 s (36 k-points, light settings) to 29 s (36 k-points, spin-polarised) on 4 vCPUs (AMD EPYC), summing to 3.3 min.", "r²SCAN+U single point, 11 runs (spin-polarised): from 6 s (18 atoms, 36 k-points, light settings) to 57 s (36 atoms, 90 k-points) on 16 vCPUs (AMD EPYC), summing to 3.8 min.", "r²SCAN+U search for the lowest filling of the orbitals, 3 runs (18 atoms, 12 k-points, spin-polarised, light settings): 26 s to 6.0 min each on 4 vCPUs (AMD EPYC), summing to 11 min.", "r²SCAN+U relaxation, 2 runs (18 atoms, spin-polarised): 13 s (24 k-points, 5 steps) and 16 s (36 k-points, 6 steps) on 16 vCPUs (AMD EPYC).", "r²SCAN+U single point with band energies, 2 runs (18 atoms, 180 k-points, spin-polarised): 19 s (bands at 17 k-points) and 31 s (bands at 93 k-points) on 16 vCPUs (AMD EPYC).", "Together these used 2.3 vCPU-hours."]}}